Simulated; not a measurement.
{"material": "amorphous SiO₂/largely crystalline HfO₂ with an oxide layer of 50% Tl and 50% Y", "family": "dipole layers between amorphous silica and largely crystalline hafnia", "design": {"dopant": "Y", "codopant": "Tl", "share": 50}, "added_cations_1e14_per_cm2": {"Tl": 3.63, "Y": 3.63}, "method": "Learned potentials made this structure. NEP89 quenched the two films, and PET-MAD relaxed them, and then, with every mass set to 25 u, melted the middle of the stack at 5000 K, held it at 3200 K for 4.5 ps, cooled it to 1400 K in 9 ps and then to 100 K, and relaxed it. r²SCAN at 500 eV (PAW, Γ point, dipole correction) then relaxed it for up to 12 steps, towards 0.12 eV/Å. Atoms tagged 0 stayed where the potentials put them, and those tagged 2 moved as one body. The undoped stacks' and crystalline oxides' values were calculated beforehand in the DFT code, with the same PAW files. A threshold shift is the vacuum step of a blank, which is the same stack with a layer of HfO₂, less this stack's.", "check_against_measurements": "This method missed its check: for six elements, differences between mean shifts were 0.32 V off, where 0.25 was allowed and predicting no change gives 0.44. That supports a large change's direction, and not its size. The other quantities are unchecked. No measured shift was compared for Tl. Measured with Y alone, in other stacks: −0.14 V for 0.1 nm of its oxide, and −0.22 V for 0.7 nm (Zheng et al., IEEE Transactions on Electron Devices, 2022).", "limits": "There is no silicon channel, gate metal or fixed charge, and the layer was put at the interface by hand. The potentials have no explicit long-range electrostatics. PET-MAD's energies favour large dipoles more than r²SCAN's do, so it probably exaggerates differences between layers. The slab's free faces can set its gap. The melt's height is fixed by an assumed volume for each oxide, which the added thickness mostly repeats.", "note": "This is one small glass. Its step scatters from glass to glass by 0.6 to 1.2 V, depending on the layer, so only the mean of many is a prediction. A state's shares are as the DFT code divides it among the atoms, and another division would give other shares.", "zero_of_the_shifts": "The blank only adds HfO₂ to HfO₂, which should shift nothing, yet its vacuum step lies 0.26 ± 0.05 V from that of the stack with no layer, for an unknown cause. So the zero of these shifts is unsure by about that much, and those from the blank were mostly more negative than the measured ones.", "threshold_shift_of_all_cells_V": {"mean": -0.823, "standard_error": 0.08, "cells": 124, "mean_from_the_stack_with_no_layer": -0.56}, "r2SCAN": {"vacuum_step_hafnia_less_silica_eV": -0.697, "slab_gap_eV": 3.742, "highest_filled_state_shares": {"O": 0.76, "Si": 0.01, "Hf": 0.03, "Y": 0.02, "Tl": 0.19}, "lowest_empty_state_shares": {"O": 0.29, "Si": 0.01, "Hf": 0.02, "Y": 0.02, "Tl": 0.66}, "threshold_shift_V": -0.691, "largest_force_left_eV_per_angstrom": 0.105, "dopants": {"Tl": {"effective_coordination_number": 1.92, "oxygen_bond_angstrom": 2.442, "share_of_its_oxygens_on_Si": 0.43, "share_of_its_oxygens_on_Hf": 0.71}, "Y": {"effective_coordination_number": 5.1, "oxygen_bond_angstrom": 2.229, "share_of_its_oxygens_on_Si": 0.24, "share_of_its_oxygens_on_Hf": 0.81}}, "Si_O_Si_bridges": 44, "oxygens_on_one_Si": 8, "O_O_bonds": 0}, "structure_from_the_learned_potentials": {"cell_angstrom": [10.5, 10.5, 29.0], "elements": "O O O Si O O Si Si O O O O O O Si O O Si Si O O O Si O O Si Si Si Si O O O Si Si O O O O O O O O O Si O Si O O O O O O Si Si Si O Si O Si O Si O O Si O Si Si O O O O O O O Hf O O O Hf O O O Hf O O O O Hf Hf Hf O Hf Hf Hf O Hf Hf O Hf O Hf Hf O O O Hf Hf O O O O O Hf O O O Hf O O O Hf Hf O Hf O Hf Hf O O O O O O O O O Hf O O O O O O O Y Y O Y O O Tl O O O Tl O Y Tl Tl O", "tags": "0010101110110011100001100000111101010111100011001100110001111111000011002121222112111212221121211121112122122111121222122221211111122211222212121111111111111111", "positions_angstrom": [[1.993, 1.491, 8.753], [4.124, 2.274, 7.356], [10.121, 0.578, 12.138], [9.264, 4.665, 5.832], [8.533, 8.893, 9.956], [5.684, 2.677, 5.325], [4.464, 9.917, 9.397], [3.619, 4.302, 10.968], [8.214, 0.857, 10.247], [8.797, 4.752, 7.386], [6.919, 9.0, 12.132], [0.887, 5.508, 9.093], [2.145, 7.383, 7.816], [10.11, 0.345, 8.508], [6.408, 5.354, 10.688], [6.041, 9.754, 14.418], [3.418, 3.649, 9.535], [0.971, 0.713, 7.746], [4.201, 2.12, 5.75], [4.209, 0.537, 5.388], [8.827, 8.846, 5.841], [6.968, 4.656, 11.992], [8.691, 10.287, 9.097], [0.707, 1.694, 6.463], [6.186, 9.282, 5.821], [2.077, 8.446, 6.584], [9.853, 7.606, 6.151], [4.667, 9.713, 6.209], [3.873, 1.363, 11.561], [3.24, 9.079, 9.934], [10.118, 5.099, 11.383], [6.74, 4.605, 9.241], [0.854, 7.152, 8.781], [9.717, 3.578, 10.914], [7.365, 2.613, 7.455], [4.778, 5.402, 10.872], [4.688, 10.034, 7.798], [2.329, 0.971, 11.988], [1.105, 9.039, 16.058], [0.87, 7.407, 10.452], [0.759, 2.382, 13.714], [10.065, 7.369, 7.778], [2.804, 2.816, 5.177], [7.881, 3.848, 8.373], [4.346, 0.962, 10.066], [8.644, 1.17, 11.768], [1.689, 9.894, 7.188], [1.978, 3.761, 7.454], [0.619, 2.737, 11.036], [6.93, 6.886, 10.526], [3.549, 8.567, 5.908], [7.71, 10.076, 7.845], [0.877, 1.674, 12.271], [0.956, 5.723, 10.687], [2.926, 2.761, 8.323], [8.186, 3.61, 5.159], [1.425, 3.113, 6.069], [5.895, 9.274, 9.854], [6.272, 10.251, 12.951], [7.408, 0.945, 12.811], [7.066, 8.478, 10.583], [8.769, 2.785, 11.986], [4.87, 0.496, 12.52], [1.601, 0.039, 16.36], [9.304, 6.249, 5.415], [7.235, 2.443, 5.833], [7.643, 9.903, 6.234], [7.726, 0.898, 5.542], [9.023, 3.424, 9.484], [2.284, 5.157, 11.437], [0.268, 4.088, 5.498], [0.856, 7.983, 5.6], [8.386, 4.825, 23.789], [9.555, 8.267, 20.154], [1.842, 3.072, 23.413], [7.221, 1.225, 19.247], [8.384, 1.326, 23.784], [0.37, 10.073, 22.028], [9.757, 8.322, 22.314], [5.504, 1.616, 16.036], [9.331, 2.894, 18.028], [0.368, 3.074, 22.026], [10.044, 2.882, 15.282], [4.782, 8.111, 16.05], [0.574, 1.345, 16.362], [3.093, 10.08, 21.83], [1.453, 6.169, 18.531], [1.843, 10.073, 23.415], [1.843, 6.572, 23.409], [7.093, 6.573, 23.417], [3.988, 2.982, 11.902], [3.078, 2.887, 19.725], [4.509, 8.325, 22.311], [3.058, 10.143, 19.654], [3.137, 8.325, 23.781], [7.191, 1.493, 17.115], [8.141, 6.575, 19.62], [8.264, 1.943, 15.492], [7.09, 3.072, 23.414], [4.161, 6.437, 18.202], [8.05, 3.108, 19.681], [0.057, 4.806, 18.144], [0.694, 1.324, 23.841], [7.12, 8.401, 19.718], [3.137, 4.822, 23.779], [9.756, 1.323, 22.314], [8.256, 10.044, 19.749], [5.946, 8.327, 23.841], [5.619, 3.072, 22.023], [4.301, 8.332, 20.185], [4.042, 4.774, 20.181], [6.754, 6.35, 18.063], [4.863, 10.134, 16.065], [3.095, 6.575, 21.825], [5.228, 4.128, 14.831], [5.621, 6.575, 22.027], [4.504, 1.322, 22.314], [0.696, 4.826, 23.839], [6.663, 10.031, 17.152], [8.344, 10.073, 21.83], [7.092, 10.073, 23.413], [9.755, 4.824, 22.314], [8.387, 8.323, 23.787], [5.497, 4.832, 18.573], [0.696, 8.32, 23.84], [2.945, 6.751, 19.739], [0.297, 1.447, 18.644], [4.001, 3.429, 17.929], [4.17, 9.95, 17.993], [4.297, 1.339, 20.172], [6.882, 4.804, 20.079], [8.343, 6.573, 21.831], [0.371, 6.572, 22.019], [5.945, 4.823, 23.838], [1.776, 1.257, 20.053], [9.475, 4.777, 20.028], [4.508, 4.823, 22.309], [5.943, 1.322, 23.84], [3.09, 3.069, 21.826], [3.136, 1.325, 23.789], [6.75, 3.343, 17.965], [8.341, 3.077, 21.829], [1.854, 8.466, 19.68], [5.623, 10.074, 22.021], [7.013, 3.438, 13.796], [5.541, 8.217, 18.272], [1.329, 3.314, 18.759], [3.857, 2.944, 15.837], [2.995, 0.556, 15.652], [1.7, 10.49, 18.016], [2.851, 6.786, 15.751], [0.455, 4.401, 16.211], [9.526, 10.252, 18.228], [9.402, 6.541, 18.0], [2.75, 8.478, 12.049], [9.518, 1.416, 20.247], [0.278, 8.33, 18.206], [10.016, 6.298, 14.34], [6.619, 7.097, 14.985], [8.86, 4.284, 14.436]]}, "structure_after_r2SCAN": {"cell_angstrom": [10.5, 10.5, 29.0], "elements": "O O O Si O O Si Si O O O O O O Si O O Si Si O O O Si O O Si Si Si Si O O O Si Si O O O O O O O O O Si O Si O O O O O O Si Si Si O Si O Si O Si O O Si O Si Si O O O O O O O Hf O O O Hf O O O Hf O O O O Hf Hf Hf O Hf Hf Hf O Hf Hf O Hf O Hf Hf O O O Hf Hf O O O O O Hf O O O Hf O O O Hf Hf O Hf O Hf Hf O O O O O O O O O Hf O O O O O O O Y Y O Y O O Tl O O O Tl O Y Tl Tl O", "tags": "0010101110110011100001100000111101010111100011001100110001111111000011002121222112111212221121211121112122122111121222122221211111122211222212121111111111111111", "positions_angstrom": [[1.993, 1.491, 8.753], [4.124, 2.274, 7.356], [10.212, 0.514, 12.078], [9.264, 4.665, 5.832], [8.576, 8.83, 9.874], [5.684, 2.677, 5.325], [4.504, 9.857, 9.39], [3.661, 4.281, 10.959], [8.228, 0.794, 10.271], [8.797, 4.752, 7.386], [7.004, 9.057, 12.004], [0.91, 5.507, 9.072], [2.145, 7.383, 7.816], [10.11, 0.345, 8.508], [6.484, 5.293, 10.765], [6.182, 9.598, 14.295], [3.462, 3.655, 9.511], [0.971, 0.713, 7.746], [4.201, 2.12, 5.75], [4.209, 0.537, 5.388], [8.827, 8.846, 5.841], [7.068, 4.596, 12.06], [8.704, 10.263, 9.088], [0.707, 1.694, 6.463], [6.186, 9.282, 5.821], [2.077, 8.446, 6.584], [9.853, 7.606, 6.151], [4.667, 9.713, 6.209], [3.954, 1.327, 11.533], [3.266, 9.058, 9.944], [10.17, 5.045, 11.343], [6.772, 4.576, 9.288], [0.854, 7.152, 8.781], [9.801, 3.527, 10.87], [7.365, 2.613, 7.455], [4.852, 5.351, 10.931], [4.688, 10.034, 7.798], [2.418, 0.874, 11.906], [1.634, 8.83, 16.11], [0.88, 7.397, 10.446], [0.943, 2.23, 13.688], [10.065, 7.369, 7.778], [2.804, 2.816, 5.177], [7.881, 3.848, 8.373], [4.458, 0.902, 10.055], [8.734, 1.124, 11.768], [1.689, 9.894, 7.188], [1.978, 3.761, 7.454], [0.703, 2.684, 11.006], [7.024, 6.821, 10.604], [3.549, 8.567, 5.908], [7.71, 10.076, 7.845], [0.981, 1.593, 12.219], [0.988, 5.712, 10.669], [2.926, 2.761, 8.323], [8.186, 3.61, 5.159], [1.425, 3.113, 6.069], [5.908, 9.104, 9.753], [6.373, 10.257, 12.889], [7.537, 0.927, 12.862], [7.119, 8.41, 10.514], [8.881, 2.739, 11.971], [4.981, 0.519, 12.512], [2.15, -0.185, 16.402], [9.304, 6.249, 5.415], [7.235, 2.443, 5.833], [7.643, 9.903, 6.234], [7.726, 0.898, 5.542], [9.054, 3.382, 9.46], [2.333, 5.159, 11.402], [0.268, 4.088, 5.498], [0.856, 7.983, 5.6], [9.108, 4.562, 23.867], [10.274, 7.995, 20.234], [2.564, 2.809, 23.491], [7.934, 0.91, 19.275], [9.106, 1.062, 23.862], [1.092, 9.81, 22.106], [10.479, 8.059, 22.392], [6.004, 1.356, 16.189], [10.038, 2.674, 18.089], [1.09, 2.811, 22.104], [10.482, 2.691, 15.41], [5.414, 7.842, 16.099], [1.171, 1.156, 16.416], [3.815, 9.817, 21.908], [2.186, 5.902, 18.616], [2.565, 9.81, 23.493], [2.565, 6.308, 23.487], [7.815, 6.309, 23.495], [3.996, 2.944, 11.862], [3.782, 2.627, 19.819], [5.231, 8.062, 22.389], [3.739, 9.884, 19.733], [3.859, 8.062, 23.859], [7.721, 1.19, 17.174], [8.859, 6.32, 19.697], [8.776, 1.67, 15.577], [7.811, 2.809, 23.492], [4.872, 6.164, 18.257], [8.756, 2.825, 19.742], [0.776, 4.55, 18.251], [1.416, 1.061, 23.919], [7.844, 8.161, 19.729], [3.859, 4.559, 23.857], [10.478, 1.06, 22.392], [9.001, 9.772, 19.84], [6.668, 8.063, 23.919], [6.341, 2.809, 22.101], [5.028, 8.058, 20.249], [4.763, 4.527, 20.269], [7.476, 6.07, 18.174], [5.372, 9.869, 16.144], [3.817, 6.311, 21.903], [5.596, 3.871, 14.938], [6.343, 6.312, 22.105], [5.226, 1.059, 22.392], [1.418, 4.563, 23.917], [7.26, 9.726, 17.058], [9.066, 9.81, 21.908], [7.814, 9.81, 23.491], [10.477, 4.56, 22.392], [9.109, 8.06, 23.865], [6.225, 4.565, 18.68], [1.418, 8.057, 23.918], [3.682, 6.5, 19.821], [0.988, 1.204, 18.704], [4.7, 3.179, 18.048], [4.826, 9.66, 18.081], [5.0, 1.081, 20.241], [7.608, 4.526, 20.178], [9.065, 6.31, 21.909], [1.093, 6.309, 22.097], [6.666, 4.56, 23.916], [2.468, 1.0, 20.122], [10.196, 4.51, 20.102], [5.23, 4.56, 22.387], [6.665, 1.059, 23.918], [3.812, 2.806, 21.904], [3.857, 1.062, 23.867], [7.434, 3.06, 18.071], [9.063, 2.814, 21.907], [2.569, 8.208, 19.741], [6.345, 9.811, 22.099], [7.405, 3.404, 13.878], [6.266, 7.944, 18.278], [2.062, 3.045, 18.786], [4.324, 2.652, 16.013], [3.544, 0.324, 15.693], [2.372, 10.262, 18.049], [3.706, 6.228, 15.961], [1.024, 4.195, 16.28], [10.252, 9.976, 18.317], [10.12, 6.284, 18.065], [2.804, 8.439, 12.07], [10.219, 1.176, 20.314], [1.002, 8.073, 18.257], [10.43, 6.167, 14.986], [7.062, 7.167, 14.556], [9.261, 4.117, 14.65]]}, "run_times": ["melt and quench of 2 cells with the learned potential PET-MAD, 64 runs (160 atoms): 2,143 to 5,660 s each on 4 vCPUs (AMD EPYC, Intel Xeon).", "r²SCAN relaxation, 124 runs (160 atoms): 97 to 1,588 s each on 16 vCPUs (AMD EPYC, Intel Xeon).", "HSE06 single point, 4 runs (160 atoms): 531 to 1,010 s each on 16 vCPUs (AMD EPYC, Intel Xeon)."]}